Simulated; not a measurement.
{"formula": "Cu2CdSnS4", "space_group": "Pmn2_1", "property": "point defect", "of": {"defect": "interstitial H"}, "method": {"name": "HSE06 supercell at one k-point, with the atoms held where r²SCAN left them after a search in PBEsol, and corrected for its size", "program": "VASP 6.6.1, with our DFT code for the band gap and the permittivities, our DFT code for the step to the valence-band top, and pydefect 0.10.1 for the correction", "known_error": "Hydrogen's levels were 0.09 eV from measured ones on average in eight semiconductors. Any check of this hybrid's levels against measurement, here or in the notes, used r²SCAN's step from the supercell's highest filled level to the valence-band top. None was repeated with the hybrid's own step, which is used here. That step is calculated in our DFT code, and is taken to be the same in VASP."}, "notes": ["Only its likeliest places were calculated, so a lower one may have been missed. Only the nearest neighbours are listed, so longer bonds may be left out.", "The remaining notes are on the crystal's structure and ground state.", "r²SCAN puts Cu's and Ag's filled d levels too high, so such a compound's gap is typically 0.6 to 1.1 eV too narrow, and can close."], "caution": "Some of these results are doubtful; see the notes after them.", "structure": {"cell": {"a": 7.853, "b": 6.719, "c": 6.43}, "sites": [["Cu", "4b", 0.2504, 0.1677, 0], ["Cd", "2a", 0, 0.3335, 0.5015], ["Sn", "2a", 0, 0.6737, 0.9994], ["S", "2a", 0, 0.3235, 0.8981], ["S", "2a", 0, 0.6951, 0.3787], ["S", "4b", 0.257, 0.1477, 0.3573]], "relaxed_in": "r²SCAN", "starting_structure": "a guess, made by putting other elements into a known structure and scaling its cell"}, "values": {"host_band_gap_eV": 1.13, "stable_charges": [1, -1], "further_charges_may_be_stable": true, "transition_levels": [{"charges": "+1/-1", "above_valence_band_eV": 1.02, "below_conduction_band_eV": 0.11}]}, "ground_state": {"method": "r²SCAN", "program": "our DFT code", "energy_above_hull_meV_per_atom": 9, "magnetic_order": "none"}, "notes_on_the_results": {"notes": ["Charges from +1 to −1 were calculated, in a supercell of 64 atoms whose images lie 12.2 Å apart. There, at one mean-value k-point, away from Γ, VASP relaxed twelve defect structures with PBEsol, and then, with r²SCAN, the best at each charge that the defect held. A relaxation stops, often at its first step in the second functional, once it is predicted to gain under 4 meV more in the first or 8 meV in the second, and that gain is counted. One that runs out of steps may have up to 50 meV left. The size correction (after Kumagai and Oba) uses a static permittivity of 10.8 to 11.8 by axis, from our DFT code's perturbation theory with r²SCAN. That functional gives this crystal a direct gap of only 0.33 eV, so the permittivity is a rough one, from a coarse k-mesh that avoids the points of high symmetry.", "VASP then ran HSE06 on three of the defect's structures and on the perfect cell, with the atoms held. Those are the states that were stable in r²SCAN or might become so, and the hybrid hasn't tested any other charge. The valence-band top is the perfect cell's highest level, moved by HSE06's own step from its k-point to the true top, and the gap of 1.1 eV is HSE06's by our DFT code. These values leave out spin–orbit coupling, which narrows the ground state's gap by 0.02 eV. The step from the perfect cell's highest filled level to the valence-band top is 0.16 eV, by two HSE06 runs in our DFT code on r²SCAN's structures: the perfect supercell at its one k-point, and the crystal's own cell on a k-mesh. Having only one k-point shifts that level, usually downwards through the exact exchange, and counting the step from it cancels that error.", "As the Fermi level rises through the gap, the defect's charge goes from +1 to −1. (+1/−1) lies 1.02 eV above the valence-band top and 0.11 eV below the conduction-band bottom. It takes more than one electron at once, but there the charge 0 lies 0.09 eV higher by a hydrogen-like estimate, so near that a negative U isn't shown.", "Counting from the valence-band top, the study from r²SCAN's energies, in the same gap, has (+1/−1) at 1.02 eV.", "At a charge of +1, it has 1 S at 1.39 Å. At a charge of −1, it has 1 Sn at 1.81 Å.", "The level (+1/−1) lies so near the conduction-band bottom that the charge −1 may not be stable.", "Another form of this crystal is 3 meV per atom lower, so this one may be unstable to a distortion that this supercell can't hold."]}, "run_times": {"this_property": ["Our DFT code, r²SCAN single point (16 atoms, 36 k-points): 21 s on 4 vCPUs (Intel Xeon).", "Our DFT code, HSE06 single point with band energies (16 atoms, 54 k-points, bands at 1 k-point): 5.2 min on 16 vCPUs (Intel Xeon).", "Our DFT code, r²SCAN single point with band energies (16 atoms, 64 k-points, bands at 4 k-points): 25 s on 4 vCPUs (Intel Xeon).", "Our DFT code, r²SCAN DFPT permittivity and Born charges with their ground state (16 atoms, 36 k-points): 6.5 min on 16 vCPUs (Intel Xeon).", "Our DFT code, r²SCAN DFPT Γ-point phonons with their ground state (16 atoms, 36 k-points): 57 min on 16 vCPUs (Intel Xeon).", "pydefect, finite-size charge corrections, 18 runs: 2 to 3 s each on 4 vCPUs, summing to 40 s.", "Our DFT code, HSE06 single point of the perfect supercell for the step to the valence-band top (64 atoms, 1 k-point): 69 s on 16 vCPUs (Intel Xeon).", "Our DFT code, HSE06 single point with band edges for the step to the valence-band top (16 atoms, 64 k-points): 74 s on 16 vCPUs (Intel Xeon).", "Its runs, timed or not, include those on the perfect crystal, and the semilocal search for the defect's structures."]}}